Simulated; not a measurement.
{"formula": "SiTe2", "space_group": "P-3m1", "property": "one free layer's structure and bands, and the energy to peel it off the crystal", "method": {"name": "r²SCAN+rVV10", "program": "dft", "known_error": "In our tests its exfoliation energies lay within the wide scatter of measurements for three crystals and 35% under the one measurement for a fourth, and of gapless layers only graphene has been compared, whose work function it put 0.3 eV too low."}, "notes": ["The layer's values leave out spin–orbit coupling.", "The shortest contact between the crystal's layers is Te–Te.", "The layer was relaxed with about 14 Å of vacuum between its images, keeping its symmetry, and wasn't tested for distortions or unstable vibrations. Its cell is converged to about 0.3% by its stress, with any steps made between relaxations in fixed cells.", "The space group and the ground state are the bulk crystal's, as are the sizes of the errors in the later notes, though their warnings about the method hold for the layer too.", "The remaining notes are on the crystal's structure and ground state.", "A real form can lie above another if it is made at high pressure or temperature. DFT can also misrank two forms, as r²SCAN puts rutile above anatase, and hcp Co above bcc."], "structure": {"free_layer": {"layer_group_in_its_standard_setting": "p-3m1", "cell": {"a": 3.788, "b": 3.788, "gamma": 120.0}, "columns": ["element", "x", "y", "height_Å"], "atoms": [["Si", 0.0, 0.0, 0.0], ["Te", 0.3333, 0.6667, -1.603], ["Te", 0.6667, 0.3333, 1.603]], "relaxed_in": "r²SCAN+rVV10"}, "bulk_crystal": {"cell": {"a": 3.788, "c": 6.74}, "sites": [["Si", "1a", 0, 0, 0], ["Te", "2d", "1/3", "2/3", 0.2386]], "relaxed_in": "r²SCAN+rVV10", "starting_structure": "a calculated one from the Materials Project"}}, "values": {"exfoliation_energy_meV_per_Å2": 18.6, "exfoliation_energy_meV_per_atom": 77, "layer_band_gap_eV": 0.0, "layer_states_at_fermi_level_per_eV_per_atom": 0.52, "layer_work_function_eV": 5.07, "layer_magnetic_order": "none", "layer_thickness_between_outermost_nuclei_Å": 3.21, "layer_strain_when_freed_percent": 0.0, "layer_spacing_in_the_crystal_Å": 6.74, "shortest_contact_between_layers_Å": 4.15}, "ground_state": {"method": "r²SCAN+rVV10", "program": "dft", "energy_above_hull_meV_per_atom": 122, "magnetic_order": "none"}, "notes_on_the_results": {"notes": ["The remaining notes are on the crystal's structure and ground state.", "The crystal lies 122 meV per atom above another structure of this formula, one built by analogy with a form of SiS₂, in space group P2_1/c, whose strongest bonds, judged by their lengths, form a three-dimensional network."]}, "run_times": {"this_property": ["r²SCAN+rVV10 single point, 6 runs (3 atoms): from 4 s (225 k-points, cell with vacuum) to 39 s (2,250 k-points) on 4 vCPUs, summing to 90 s.", "r²SCAN+rVV10 single point (3 atoms, 2,250 k-points): 18 s on 16 vCPUs (AMD EPYC).", "r²SCAN+rVV10 relaxation in a fixed cell, 2 runs (3 atoms, 225 k-points, cell with vacuum, 3 steps): 16 to 17 s each on 4 vCPUs (AMD EPYC).", "r²SCAN+rVV10 single point with band energies (3 atoms, 225 k-points, bands at 115 k-points, cell with vacuum): 9 s on 4 vCPUs (AMD EPYC).", "Together these used 14 vCPU-minutes."]}}